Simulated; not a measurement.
{"formula": "Ba3Hf2O7", "space_group": "I4/mmm", "property": "spin–orbit splittings at the band edges", "method": {"name": "r²SCAN with spin–orbit coupling", "program": "dft", "known_error": "In our tests on 11 semiconductors with no atom heavier than tellurium, r²SCAN's split-off energies were typically 5% under the measured ones (in Carrier and Wei, arXiv:cond-mat/0403409), while its gaps are usually too narrow, and its spin splittings have had only one test against measurement (Sakano et al., arXiv:1205.3005)."}, "notes": ["The bands, and so the gap, were made self-consistent with spin–orbit coupling, with no atom moved.", "The crystal has an inversion, which with time reversal keeps every level twofold, so no band's spins are split.", "Coordinates of k are in the reciprocal axes of the conventional cell.", "The remaining notes are on the crystal's structure and ground state.", "The gap in r²SCAN is typically 20 to 30% too narrow, by our tests."], "values": {"r²SCAN_gap_without_the_coupling_eV": 4.19, "r²SCAN_gap_with_the_coupling_eV": 4.15, "valence_top_at": "near k = (0.17, 0, 0)", "conduction_bottom_at": "Γ", "valence_spin_splitting_meV": 0, "valence_spin_splitting_coefficient_α_eV_Å": 0, "conduction_spin_splitting_meV": 0, "conduction_spin_splitting_coefficient_α_eV_Å": 0}, "structure": {"cell": {"a": 4.174, "c": 21.812}, "sites": [["Ba", "2a", 0, 0, 0], ["Ba", "4e", 0, 0, 0.1861], ["Hf", "4e", 0, 0, 0.4032], ["O", "2b", 0, 0, 0.5], ["O", "4e", 0, 0, 0.3078], ["O", "8g", 0, 0.5, 0.0958]], "relaxed_in": "r²SCAN", "starting_structure": "a calculated one from the Materials Project"}, "ground_state": {"method": "r²SCAN", "program": "dft", "energy_above_hull_meV_per_atom": 0, "magnetic_order": "none"}, "notes_on_the_results": {"notes": ["Without the coupling, neither edge is a threefold level that lies clear of the other bands, so no split-off energy is given."]}, "run_times": {"this_property": ["r²SCAN+SOC single point with band energies (12 atoms, 64 k-points, with a search for the band edges): 1.9 min on 16 vCPUs (Intel Xeon)."]}}